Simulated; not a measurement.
{"title": "I* + H* → HI(g), at neighbouring atoms of two dimers in one row (Ge–I and Ge–H) on Ge(001)-2×1", "sort": "recombinative desorption", "process": "epitaxy on Ge from the vapour, or its doping, pretreatment or contamination", "equation": "I* + H* → HI(g)", "surface": "Ge(001)-2×1: rows of dimers, eight to a cell. It is clean but for the reacting site. The site is neighbouring atoms of two dimers in one row (Ge and Ge), of which the first bears I and the second H. In the equation, * marks a group on the surface.", "series": [{"series": "recombinative desorption, as the reaction changes (crystal: Ge; face: (001)-2×1; cover of the other sites: none; site: neighbouring atoms of two dimers in one row)", "what_changes": "the reaction", "here": "I* + H* → HI(g), at neighbouring atoms of two dimers in one row (Ge–I and Ge–H)"}, {"series": "recombinative desorption, as the crystal changes (reaction: I* + H* → HI(g); face: (001)-2×1; cover of the other sites: none; site: neighbouring atoms of two dimers in one row)", "what_changes": "the crystal", "here": "Ge, at neighbouring atoms of two dimers in one row (Ge–I and Ge–H)"}, {"series": "recombinative desorption, as the site changes (reaction: I* + H* → HI(g); crystal: Ge; face: (001)-2×1; cover of the other sites: none)", "what_changes": "the site", "here": "at neighbouring atoms of two dimers in one row (Ge–I and Ge–H)"}, {"series": "recombinative desorption, as the cover of the other sites changes (reaction: I* + H* → HI(g); crystal: Ge; face: (001)-2×1; at neighbouring atoms of two dimers in one row (Ge–I and Ge–H))", "what_changes": "the cover of the other sites", "here": "none"}, {"series": "recombinative desorption, as the site's atoms change (reaction: I* + H* → HI(g); crystal: Ge; face: (001)-2×1; cover of the other sites: none; site: neighbouring atoms of two dimers in one row)", "what_changes": "the site's atoms", "here": "at neighbouring atoms of two dimers in one row (Ge–I and Ge–H)"}], "method": {"slab": "The slab has 7 atomic layers, and was built at the bulk's r²SCAN+rVV10 lattice constants. Its lowest two layers are held, as is the underside's ending of H. The top's reconstruction and cover were chosen, and weren't tested against others. For this record DFT relaxed all but the 64 held atoms of the slab's 146 (Ge₁₁₂H₃₃I), in a periodic cell of 16.00 by 16.00 Å at 90° (2.56 nm²) that is 25 Å high.", "dft": "Plane-wave PAW DFT in our DFT code, with a cutoff of 510 eV (around which the plane waves fade out), the single k-point (0.25, 0.25), Gaussian smearing of 0.02 eV and a dipole correction. Each gas is one molecule in a box, at the same cutoff. Structures were converged on r²SCAN+rVV10's own forces, to 0.03 eV/Å unless a doubt says otherwise, by our optimiser, in which a learned potential only chooses the next point. Each energy is then a single point with a search for lower electronic states, magnetic ones included. The values in HSE06-D3(BJ), rev-vdW-DF2 and RPBE are such single points on r²SCAN+rVV10's structures, and not those methods' own minima or saddles. RPBE has no dispersion term, so can put a state that dispersion binds, as it does a large adsorbed molecule, far too high.", "search": "Paths were searched with the potential PET-MAD (PET-MAD-S 1.6, learned from r²SCAN without spin), with D3(BJ) added. From 1 choice of reacting atoms it relaxed 80 poses with the bonds half made, tried to climb from 1 of them to saddles, and drove the bonds from 10 other starts, and found 10 paths, repeats included. One of the lowest paths was then tried in DFT. A lower path, or another reaction altogether, may exist.", "zero_point_terms": "They are harmonic, from the vibrations of 9 atoms at and around the reacting bonds, with all the others held. Each is for r²SCAN+rVV10's own states, and needn't suit a method whose value is between others."}, "known_errors": ["This sort of step missed our check against measurements. Against 6 measured barriers to the desorption of H₂ from Si, Ge and diamond, and of HCl and HBr from Ge, with zero-point terms added and the lowest of our mechanisms for each, r²SCAN+rVV10 was off by 0.33 eV on average (15% of their mean size), and too high in 4. On the same structures the error was 0.34 eV (15%) in HSE06-D3(BJ), 0.43 eV (19%) in rev-vdW-DF2, 0.49 eV (21%) in RPBE. Of 8 differences over 0.3 eV between those cases, r²SCAN+rVV10 had the right sign in 8, and was off by 0.63 eV (39%) on average. Most of the references rest on desorption peaks with an assumed prefactor, and are uncertain by about 15%. The largest misses, on diamond, are each for one mechanism. ", "In 94 random steps of this kind, a second search with two to four times the tries found a path more than 0.1 eV lower, or one with no barrier, in 6, where barriers averaged 1.0 eV. Six slower ones hadn't ended, and neither search can find a mechanism that wasn't among its routes.", "On our structures, mostly of non-metals, VASP's single points repeated 133 of r²SCAN+rVV10's barriers to 0.008 eV on average (1% of their mean size), and 159 reaction energies to 0.012 eV (1%). A finer k-mesh moved such values by under 0.01 eV on average (under 1%), and by 0.17 eV at most.", "Energies are electronic ones, extrapolated to no smearing, with no zero-point, thermal or entropy terms and no spin–orbit coupling. They hold for this slab and coverage, and the slab's size wasn't varied for this case."], "reacting_bonds": {"site_and_mechanism": "the two groups join and leave", "bonds_to_form": ["I145–H146"], "bonds_to_break": ["Ge15–H146"], "bonds_free_to_break_or_stay": ["Ge11–I145"]}, "outcome": "No saddle was found. The atoms were dragged into the product's bonding, and fell out of it when they were let go. So as far as it was followed, the step needs only the rise to the products apart. The rest of the way to the gas wasn't calculated.", "values": [{"quantity": "rise with no saddle", "definition": "The energy of the products apart less that of the surface before the step. r²SCAN+rVV10 found no saddle on the way. The other methods didn't test for one.", "eV": {"r²SCAN+rVV10": 2.11, "HSE06-D3(BJ)": 2.15, "rev-vdW-DF2": 1.76, "RPBE": 1.35}, "agreement": "The slab's 3 methods with dispersion span 0.39 eV, or 18% of r²SCAN+rVV10's value.", "zero_point_term_to_add_eV": {"r²SCAN+rVV10": -0.08}}, {"quantity": "reaction energy", "definition": "The energy of the products apart less that of the surface before the step. It's negative where the step releases energy. The surface after is the lowest of 3 relaxed forms.", "eV": {"r²SCAN+rVV10": 2.11, "HSE06-D3(BJ)": 2.15, "rev-vdW-DF2": 1.76, "RPBE": 1.35}, "agreement": "The slab's 3 methods with dispersion agree on the sign, and span 0.39 eV, or 18% of r²SCAN+rVV10's value. RPBE, without dispersion, has the same sign as r²SCAN+rVV10.", "zero_point_term_to_add_eV": {"r²SCAN+rVV10": -0.08}}], "states": {"about": "All of these are r²SCAN+rVV10's, unless a key names another method. An atom's number is its place in the cell, and a bonded neighbour is any atom within about 1.3 times the sum of the covalent radii, which at a saddle can be a mere contact. Energies count from the surface before the step, with any arriving gas far away. Stiff vibrations are the harmonic ones above 1300 cm⁻¹, of the atoms around the reacting bonds alone. Bader's charges are left out where their basins were doubtful, and on a slab with covalent bonds between like atoms, where their signs can mislead. Löwdin's are on another scale, and are too positive by the electrons that their orbitals miss, as their mean shows. A slab's gap and edges are those of the whole thin slab at its k-points, surface states and underside included, so they aren't the material's own. Those points omit Γ, so they can overstate even the slab's gap, and serve only to compare states. Where a molecule has no bound empty level, its LUMO is a state of its box. The dipole is the whole cell's, and is positive where its positive end is on top.", "in_order": [{"state": "the surface before the step", "is": "a minimum", "energy_eV": 0.0, "lengths_Å": {"I145–H146": 4.15, "Ge15–H146": 1.53, "Ge11–I145": 2.58}, "stiff_vibrations_per_cm": [2068], "bonded_neighbours_Å": {"Ge11": "Ge27 2.46, Ge23 2.47, Ge12 2.59, I145 2.58", "Ge15": "H146 1.53, Ge27 2.45, Ge31 2.45, Ge16 2.50", "I145": "Ge11 2.58", "H146": "Ge15 1.53"}, "loewdin_charges_e": {"Ge11": 0.12, "Ge15": 0.11, "I145": -0.16, "H146": 0.0, "mean of all atoms": 0.03}, "gap_eV": {"r²SCAN+rVV10": 0.74, "HSE06-D3(BJ)": 1.09}, "band_edges_from_the_vacuum_eV": {"r²SCAN+rVV10": {"highest_filled": -5.28, "lowest_empty": -4.54}, "HSE06-D3(BJ)": {"highest_filled": -5.38, "lowest_empty": -4.3}}, "dipole_e_Å": -0.3}, {"state": "the path's start", "is": "a minimum", "energy_eV": 0.0, "lengths_Å": {"I145–H146": 4.15, "Ge15–H146": 1.53, "Ge11–I145": 2.58}}, {"state": "the path's end", "is": "no minimum, but the point to which the atoms were dragged", "energy_eV": 1.9, "lengths_Å": {"I145–H146": 1.62, "Ge15–H146": 3.39, "Ge11–I145": 4.38}}, {"state": "the surface after the step", "is": "a minimum", "bonded_neighbours_Å": {"Ge11": "Ge27 2.44, Ge23 2.44, Ge12 2.53", "Ge15": "Ge27 2.53, Ge31 2.53, Ge16 2.53"}, "loewdin_charges_e": {"Ge11": 0.2, "Ge15": -0.09, "mean of all atoms": 0.03}, "gap_eV": {"r²SCAN+rVV10": 0.72, "HSE06-D3(BJ)": 1.07}, "band_edges_from_the_vacuum_eV": {"r²SCAN+rVV10": {"highest_filled": -5.14, "lowest_empty": -4.41}, "HSE06-D3(BJ)": {"highest_filled": -5.23, "lowest_empty": -4.15}}, "dipole_e_Å": -0.1}, {"state": "the leaving gas", "is": "a molecule of HI", "lengths_Å": {"I145–H146": 1.61}, "stiff_vibrations_per_cm": [2321], "bonded_neighbours_Å": {"I145": "H146 1.61", "H146": "I145 1.61"}, "loewdin_charges_e": {"I145": -0.04, "H146": 0.11, "mean of all atoms": 0.04}, "homo_lumo_gap_eV": {"r²SCAN+rVV10": 5.62, "HSE06-D3(BJ)": 6.19}}]}, "structures": {"about": "Positions in Å of the reacting groups and the atoms that hold them, with the vacuum along +z. The slab is periodic in its plane, so two bonded atoms may be printed a cell apart. The minima and saddles are r²SCAN+rVV10's.", "the path's start": "Ge11 8.82 7.97 15.30; Ge12 11.36 7.99 15.81; Ge15 8.73 11.98 15.27; Ge16 11.20 11.98 14.88; Ge23 8.11 5.92 14.12; Ge27 8.07 9.95 14.07; Ge31 8.06 14.01 14.06; I145 7.54 8.03 17.54; H146 8.39 12.02 16.77", "the surface after the step": "Ge11 8.99 8.00 14.91; Ge12 11.38 8.00 15.74; Ge15 8.62 12.00 15.74; Ge16 11.01 12.00 14.91; Ge23 8.09 5.87 14.13; Ge27 8.09 10.13 14.13; Ge31 8.09 13.87 14.12"}, "run_times": ["relaxations with the learned potential PET-MAD and D3(BJ) (146 atoms): 69 s on 8 vCPUs (AMD EPYC).", "r²SCAN+rVV10 relaxation in our DFT code, with the learned potential PET-MAD choosing the steps, 9 runs (144 to 148 atoms): 92 to 1,167 s each on 16 vCPUs (AMD EPYC, Intel Xeon).", "r²SCAN+rVV10 single point in our DFT code, with a search for lower electronic states, 10 runs (144 to 146 atoms): 188 to 1,271 s each on 16 vCPUs (AMD EPYC, Intel Xeon).", "search for the step's paths with the learned potential PET-MAD and D3(BJ) (146 atoms): 522 s on 16 vCPUs (Intel Xeon).", "r²SCAN+rVV10 search for saddles and their ends in our DFT code, with the learned potential PET-MAD choosing the steps (146 atoms): 10,407 s on 16 vCPUs (Intel Xeon).", "r²SCAN+rVV10 relaxation of a molecule in our DFT code, with the learned potential PET-MAD choosing the steps (2 atoms): 20 s on 8 vCPUs (AMD EPYC).", "r²SCAN+rVV10 single point of a molecule in our DFT code, with a search for lower electronic states (2 atoms): 16 s on 8 vCPUs (AMD EPYC).", "rev-vdW-DF2 single point of a molecule in our DFT code, with a search for lower electronic states (2 atoms): 10 s on 8 vCPUs (AMD EPYC).", "RPBE single point of a molecule in our DFT code, with a search for lower electronic states (2 atoms): 6 s on 8 vCPUs (AMD EPYC).", "HSE06-D3(BJ) single point of a molecule in our DFT code, with a search for lower electronic states (2 atoms): 11 s on 8 vCPUs (AMD EPYC).", "rev-vdW-DF2 single point in our DFT code, with a search for lower electronic states, 2 runs (144 to 146 atoms): 129 to 207 s each on 16 vCPUs (AMD EPYC, Intel Xeon).", "RPBE single point in our DFT code, with a search for lower electronic states, 2 runs (144 to 146 atoms): 130 to 205 s each on 16 vCPUs (AMD EPYC).", "HSE06-D3(BJ) single point in our DFT code, with a search for lower electronic states (146 atoms): 44 s on one H100.", "HSE06-D3(BJ) single point in our DFT code, with a search for lower electronic states (144 atoms): 38 s on one H200.", "r²SCAN+rVV10 force constants by finite differences in our DFT code, 2 runs (144 to 146 atoms): 898 to 1,572 s each on 16 vCPUs (AMD EPYC).", "r²SCAN+rVV10 force constants by finite differences in our DFT code (2 atoms): 20 s on 8 vCPUs (AMD EPYC)."]}